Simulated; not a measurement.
{"formula": "V2Ga", "space_group": "I4/mmm", "property": "relaxed structure and formation energy", "method": {"name": "r²SCAN", "program": "dft", "known_error": "On magnetic metals in our tests, it missed measured formation enthalpies by 0.08 eV per atom and volumes by 2% on average. Its competing phases and elements may have used any of our builds. Put on one zero, their energies agreed within 0.13 meV per atom in nine of ten, but about one magnetic run in fifty ended in another state."}, "notes": ["A learned potential took the relaxation's first steps, and DFT finished it. No distortion of lower symmetry was looked for, except any that an order of spins or orbitals brings, so the crystal may be unstable against one.", "The hull is built from a list of measured and predicted phases of these elements, in the same method. Most of those were relaxed by a learned potential and then loosely by DFT, which in a few left the potential's cell as it was.", "In our tests the cohesive energies of 22 transition metals missed by 0.4 eV per atom on average, and a compound carries its elements' errors in proportion.", "The states at the Fermi level are averaged over about 0.1 eV.", "The formation energy is relative to bcc V and α-Ga.", "r²SCAN can give a metal moments that are too large, or that the real one lacks, and can choose the wrong order."], "values": {"formation_energy_eV_per_atom": -0.25, "energy_above_hull_meV_per_atom": 35, "cohesive_energy_eV_per_atom": 4.31, "band_gap_eV": 0.0, "states_at_fermi_level_per_eV_per_atom": 1.11, "unenhanced_sommerfeld_coefficient_mJ_per_K2_per_mol_of_atoms": 2.62, "density_g_per_cm3": 6.81, "volume_Å3_per_atom": 13.94, "magnetic_order": "antiferromagnetic", "kind_of_order_is_decided_in_this_method": true, "net_moment_μB_per_formula_unit": 0.0, "dimensions_of_bonding": 3, "is_polar": false, "nearest_neighbours_Å": {"V–V": 2.57, "V–Ga": 2.67}, "neighbours": {"V": "9 V (4 at 2.57, 1 at 2.94 and 4 at 3.15 Å) and 5 Ga (4 at 2.67 and 1 at 2.74 Å)", "Ga": "10 V (8 at 2.67 and 2 at 2.74 Å) and 4 Ga at 3.15 Å"}, "lowest_mixture_of_other_formulas": [{"formula": "V3Ga", "space_group": "Fm-3m", "share_of_atoms": 0.667, "formation_energy_eV_per_atom": -0.278, "structure_is_from": "our own calculations"}, {"formula": "VGa", "space_group": "P4/mmm", "share_of_atoms": 0.333, "formation_energy_eV_per_atom": -0.301, "structure_is_by_analogy": true}], "energy_above_that_mixture_meV_per_atom": 35}, "structure": {"cell": {"a": 3.151, "c": 8.426}, "sites": [["V", "4e", 0, 0, 0.3255], ["Ga", "2a", 0, 0, 0]], "relaxed_in": "r²SCAN", "before_relaxation": {"source": "a calculated one, made by putting other elements into a structure from the Materials Project or the Crystallography Open Database and relaxing it with the learned potential PET-OMat", "space_group": "I4/mmm", "cell": {"a": 3.156, "c": 8.431}, "sites": [["V", "4e", 0, 0, 0.3216], ["Ga", "2a", 0, 0, 0]]}}, "notes_on_the_results": {"notes": ["Another structure of this formula, one built by analogy with a form of V₂Al, in space group Fmmm, lies 52 meV per atom above the crystal.", "The relaxed crystal is itself among the listed phases, one from OQMD."]}, "run_times": {"relaxation_and_ground_state": ["The learned potential PET-OMat, first guess at the structure, which DFT may not use (3 atoms): 6 s on 4 vCPUs (AMD EPYC).", "r²SCAN single point, 12 runs: from 5 s (3 atoms, 864 k-points, light settings) to 18 s (6 atoms, 512 k-points, spin-polarised, light settings) on 4 vCPUs (AMD EPYC), summing to 1.9 min.", "r²SCAN relaxation, 3 runs (3 atoms, 864 k-points): from 7 s (5 steps) to 24 s (spin-polarised, 6 steps) on 4 vCPUs (AMD EPYC), summing to 41 s.", "r²SCAN relaxation, 2 runs (3 atoms, 5,400 k-points): 9 s (4 steps) and 25 s (spin-polarised, 5 steps) on 16 vCPUs (AMD EPYC).", "r²SCAN single point with band energies (3 atoms, 5,400 k-points, bands at 460 k-points, spin-polarised): 16 s on 16 vCPUs (AMD EPYC).", "Together these used 24 vCPU-minutes."]}}